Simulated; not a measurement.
{"formula": "Sr2Cu(PO4)2", "space_group": "C2/m", "property": "altermagnetism and spin splitting", "method": {"name": "r²SCAN+U (U = 3 eV on Cu)", "program": "dft", "known_error": "Its classing of a given order agreed with a second analysis for all 137 antiferromagnets in our tests, so it is as sure as the calculated order and structure."}, "notes": ["The remaining notes are on the crystal's structure and ground state.", "In our tests on ten oxides and oxychlorides of divalent Cu, the gap in r²SCAN with a U missed measured ones by 0.4 eV on average, and was from 1.0 too narrow to 0.4 too wide.", "r²SCAN+U can choose the wrong magnetic order, or give one to a crystal that really has none."], "values": {"is_altermagnet": false, "largest_spin_moment_within_a_sphere_μB": 0.72}, "structure": {"cell": {"a": 11.537, "b": 5.084, "c": 6.573, "beta": 106.52}, "sites": [["Sr", "4i", 0.3285, 0, 0.2838], ["Cu", "2a", 0, 0, 0], ["P", "4i", 0.3575, 0, 0.7913], ["O", "4i", 0.2289, 0, 0.6395], ["O", "4i", 0.4511, 0, 0.6698], ["O", "8j", 0.1303, 0.255, 0.0609]], "relaxed_in": "r²SCAN+U (U = 3 eV on Cu)", "starting_structure": "a calculated one from the Open Quantum Materials Database"}, "ground_state": {"method": "r²SCAN+U", "program": "dft", "energy_above_hull_meV_per_atom": 0, "magnetic_order": "antiferromagnetic"}, "notes_on_the_results": {"notes": ["In the calculated order, spins are opposed in all of the Cu–Cu pairs at 5.08 Å and in half at 6.30 Å. The real crystal's pattern can be another.", "It isn't an altermagnet, since a translation takes one spin's atoms to the other's, which makes the two spins' bands the same at every k-point. None of the orders that were searched is one.", "The remaining notes are on the crystal's structure and ground state.", "The crystal's relaxation began in space group P-1 with 13 atoms in the primitive cell, and ended within 0.03 Å of the higher symmetry of space group C2/m."]}}